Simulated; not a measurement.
{"formula": "C2H2O4Pb", "space_group": "P2_12_12_1", "property": "refractive index and optical absorption", "method": {"name": "r²SCAN with spin–orbit coupling, by independent particles, with the shift that would give HSE06's gap without the coupling, and without excitons, local fields or phonons", "program": "dft", "known_error": "In our tests it missed 15 measured gaps of compounds of Tl, Pb or Bi by 0.4 eV on average, mostly too low, and eight refractive indices were 4% too high."}, "notes": ["Each transition is smeared by 0.1 eV, which limits how well an onset is placed.", "The remaining notes are on the crystal's structure and ground state.", "The gap in r²SCAN+rVV10 is typically 20 to 30% too narrow, by our tests.", "With spin–orbit coupling a gap in r²SCAN+rVV10 is usually too narrow, so it needn't be nearer the real one than the gap without."], "structure": {"cell": {"a": 6.413, "b": 7.418, "c": 8.629}, "sites": [["Pb", "4a", 0.07, 0.2355, 0.3336], ["H", "4a", -0.0238, 0.0161, 0.7852], ["H", "4a", 0.2479, 0.8092, 0.4866], ["C", "4a", 0.0687, 0.1009, 0.7065], ["C", "4a", 0.2528, 0.6603, 0.4879], ["O", "4a", 0.019, 0.7325, 0.8578], ["O", "4a", 0.1494, 0.579, 0.3864], ["O", "4a", 0.1397, 0.4137, 0.0924], ["O", "4a", 0.243, 0.944, 0.1859]], "relaxed_in": "r²SCAN+rVV10", "starting_structure": "a measured one from the Crystallography Open Database"}, "values": {"refractive_index_at_long_wavelengths": 1.85, "electronic_permittivity": 3.42, "refractive_index_at_589_nm": 1.89, "refractive_index_at_589_nm_by_polarisation": {"along a": 1.92, "along b": 1.86, "along c": 1.89}, "birefringence_at_long_wavelengths": 0.046, "birefringence_at_589_nm": 0.052, "abbe_number": 30, "onset_of_direct_absorption_at_1_per_μm_eV": 5.0, "onset_above_band_gap_eV": 0.13, "onset_of_direct_absorption_at_10_per_μm_eV": 5.24, "direct_absorption_at_589_nm_per_μm": 0, "efficiency_of_an_ideal_solar_cell_0.5_μm_thick_by_direct_absorption_percent": 0.0}, "ground_state": {"method": "r²SCAN+rVV10", "program": "dft", "energy_above_hull_meV_per_atom": 133, "magnetic_order": "none"}, "notes_on_the_results": {"notes": ["Every transition is moved up by 1.05 eV, which without the coupling would make the least direct gap 5.23 eV, as in HSE06. The coupling narrows r²SCAN's least direct gap by 0.34 eV, to 3.84 eV, which the shift makes 4.89 eV. It narrows r²SCAN's band gap by 0.35 eV, and the same change turns the 5.21 eV in HSE06 into 4.86 eV.", "The polarisations' onsets lie close together: their spread, from where one reaches 1 per μm to where all do, is 0.04 eV.", "Up to 12 eV, the mean ε₂, smoothed by 0.1 eV, has peaks of 3.2 at 5.8 eV and 4.6 at 7.7 eV.", "Without the coupling, by the same functional and shift, absorption would reach 1 per μm at 5.37 eV, which is 0.16 eV above its band gap of 5.21 eV; the spread between polarisations would be 0.15 eV; the index at 589 nm would be 1.86; the Abbe number would be 34.9; a film's efficiency would be 0.0%.", "HSE06's own gap with the coupling is 4.71 eV, where this spectrum takes 4.86."]}, "run_times": {"this_property": ["r²SCAN single point (36 atoms, 24 k-points): 16 s on 4 vCPUs (AMD EPYC).", "r²SCAN single point (36 atoms, 96 k-points): 16 s on 16 vCPUs (AMD EPYC).", "r²SCAN single point with band energies, 3 runs (36 atoms, 24 k-points): from 10 s (bands at 10 k-points) to 20 s (bands at 53 k-points) on 16 vCPUs (AMD EPYC), summing to 45 s.", "HSE06 single point with band energies (36 atoms, 3×3×3 k-mesh, bands at 10 k-points): 1.8 min on 16 vCPUs (Intel Xeon).", "r²SCAN+SOC single point with band energies (36 atoms, 24 k-points, with a search for the band edges over many further k-points): 27 s on 16 vCPUs (AMD EPYC).", "r²SCAN+SOC single point with independent-particle optics (36 atoms, 54 k-points, 1,458-point k-mesh for the optics, 382 bands): 19 min on 16 vCPUs (AMD EPYC).", "r²SCAN single point with independent-particle optics (36 atoms, 54 k-points, 1,458-point k-mesh for the optics, 191 bands): 3.3 min on 16 vCPUs (AMD EPYC).", "r²SCAN single point with independent-particle optics (36 atoms, 48 k-points, 24-point k-mesh for the optics, 191 bands, k·p interpolation between the k-points): 1.8 min on 4 vCPUs (AMD EPYC).", "Together these used 6.9 vCPU-hours."]}}